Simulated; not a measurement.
{"formula": "BaGdI4", "space_group": "C2/c", "property": "orbital make-up of the electronic states", "method": {"name": "r²SCAN+rVV10, with Löwdin's projections of the states", "program": "our DFT code", "known_error": "In our tests on 61 crystals, our DFT code and VASP agreed within 0.05 eV on a centre and 1 point on a share nine times in ten, but another choice of orbitals often changes a share by 10 to 60% of itself, and typically moves a centre by 0.1 eV, or by 0.3 for an early metal's d and 0.7 for a metal's p."}, "notes": ["Our DFT code projects the states on free atoms' orbitals, made orthogonal by Löwdin's method, and our own script averages over energy, so counts and shares are approximate.", "A shell's centre is the mean energy of the middle 80% of its filled states, over all its element's atoms, and its marks are the means around their 10% and 90% points. Its count includes its share of the bonds, so a formally empty shell has one too.", "r²SCAN puts Gd's filled 4f states about 3 eV too high, and its empty ones too low.", "Energies are from the valence-band top, and states are counted down to −12 eV, or −17 for Ba 5p, Gd 5d and I 5p. A shell may have gaps between its marks, so its centre is a mean and needn't be a level. Weight in a distant band can pull a mark far out, and the centre too.", "The shares of the highest filled and the lowest empty state are means over any states that are degenerate with them. Those within 0.3 eV can differ, since a flatter band nearby can outweigh that state.", "The rest of the states lies in shells that aren't named, such as most elements' outer s, or in no orbital, as between the atoms. Most metals' empty p shells aren't projected on, so their neighbours' counts and shares take in part of that weight.", "The empty d shell of Ba is projected on for the shares, and not for the counts.", "The d shells of Ba and Gd are wide enough to take in part of the neighbours' states, so their weight in the filled states can be too high.", "These states are calculated without spin–orbit coupling, which would split Ba 5p, Gd 4f and I 5p, and could mix or swap the make-up of the band edges.", "The remaining notes are on the crystal's structure and ground state.", "The ground state's band edges weren't searched for again with spin–orbit coupling, so its gap with that may be too wide. The ground state's two gaps alone don't show whether spin–orbit coupling has inverted the bands.", "With spin–orbit coupling a gap in r²SCAN+rVV10 is usually too narrow, unless the bands are inverted, so it needn't be nearer the real one than the gap without.", "r²SCAN+rVV10 can choose the wrong magnetic order, or give one to a crystal that really has none."], "caution": "The crystal's structure or ground state is in some doubt; see the notes after the results.", "values": {"filled_shells": {"Ba 5p": {"electrons_per_atom": 6.0, "centre_eV": -15.56, "lower_mark_eV": -15.9, "upper_mark_eV": -14.6}, "Gd 5d": {"electrons_per_atom": 2.1, "centre_eV": null, "lower_mark_eV": null, "upper_mark_eV": -0.3}, "Gd 4f": {"electrons_per_atom": 7.1, "centre_eV": -6.41, "lower_mark_eV": -6.6, "upper_mark_eV": -6.2}, "I 5p": {"electrons_per_atom": 5.5, "centre_eV": -4.69, "lower_mark_eV": -6.0, "upper_mark_eV": -3.6}}, "shares_within_0.3_eV_of_the_valence_band_top_percent": {"Gd 5d": 62, "Gd 4f": 23, "I 5p": 6, "Ba 5d": 2, "the rest": 7}, "shares_within_0.3_eV_of_the_conduction_band_bottom_percent": {"Gd 4f": 91, "Gd 5d": 4, "Ba 5d": 2, "I 5p": 1, "the rest": 2}, "shares_of_the_highest_filled_state_percent": {"Gd 5d": 49, "Gd 4f": 34, "I 5p": 5, "Ba 5d": 4, "the rest": 7}, "shares_of_the_lowest_empty_state_percent": {"Gd 4f": 93, "Ba 5d": 4, "Gd 5d": 1, "the rest": 2}}, "structure": {"cell": {"a": 10.181, "b": 14.952, "c": 7.169, "beta": 121.02}, "sites": [["Ba", "4e", 0, 0.1345, 0.25], ["Gd", "4e", 0, 0.4981, 0.25], ["I", "8f", 0.1145, 0.3274, 0.5871], ["I", "8f", 0.2087, 0.065, 0.7906]], "relaxed_in": "r²SCAN+rVV10", "starting_structure": "a calculated one from the Alexandria database"}, "ground_state": {"method": "r²SCAN+rVV10", "program": "our DFT code", "energy_above_hull_meV_per_atom": 57, "magnetic_order": "antiferromagnetic"}, "notes_on_the_results": {"notes": ["Part of Gd 5d lies far down, among the s bands, which pull its lower mark down to −10.9 eV, and can pull its centre too, which comes out at −3.68 eV, so neither is given as a value.", "The highest energy at which Ba 5p holds most of the states is −15.49 eV, and the next band begins 0.10 eV above that.", "The remaining notes are on the crystal's structure and ground state.", "In r²SCAN+rVV10, a gap as narrow as this crystal's is often half the real one, or less."]}, "run_times": {"this_property": ["Our DFT code, r²SCAN+rVV10 single point with density of states, 2 runs (24 atoms, 60 k-points, 224-point k-mesh for the density of states, spin-polarised): 14 to 21 min each on 16 vCPUs (Intel Xeon).", "Of these, the runs added for the analysis of the shells (methods run: r²SCAN+rVV10) used 5.5 vCPU-hours.", "Of these, the runs added for the analysis of the band edges (methods run: r²SCAN+rVV10) used 3.6 vCPU-hours.", "A calculation may also rest on runs that weren't added for it."]}}